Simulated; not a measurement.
{"step": "cyclo[C(CH(CH3)2)CHCHC(CH2)CHCH]* → cyclo[C(C(CH3)2)CHCHC(CH2)CHCH]* + H*", "face": "Ru(0001)", "about": "Part of a network of reactions for the thermal atomic layer deposition of Ru on itself. The slab was cut from the crystal at rev-vdW-DF2's lattice (a = 2.711, c = 4.276 Å), and is 6.4 Å thick, with its lowest 50% of atoms held. In rev-vdW-DF2's tests of this slab with Cl, CO and an adatom, a finer k-mesh than the energies' moved an energy of adsorption by up to 0.01 eV (0.5%), a wider cell (where the site was the same) by 0.01 eV (0.6%), and more held layers by 0.07 eV (3.3%), where the percentages are of those energies' mean size.", "method": "Plane-wave PAW DFT in our DFT code. rev-vdW-DF2 made the structures and vibrations, from starts that learned potentials proposed, and r²SCAN+rVV10, optB88-vdW and RPBE are single points on those structures. optB88-vdW is close kin to rev-vdW-DF2, so their agreement shows little, and RPBE has no dispersion, so it binds large fragments too weakly. A star marks what is adsorbed. Each fragment is alone in its cell on a clean face, where a film that grows is crowded and rough. Energies are electronic, with no zero-point energy unless they say so. The slab is Ru100, with its lowest 50 atoms held, in a cell of 1.59 nm² by 25 Å, with a dipole correction. Its k-mesh is 2×2 shifted for structures and 3×3 shifted for energies, which are extrapolated from a Gaussian smearing of 0.2 eV. Each energy had a search for lower electronic states. rev-vdW-DF2's also tested for a magnet, and the other methods have spin only where it found one. Wavenumbers are with the slab held still, so by the reduced mass the stretch of a bond to one of its atoms is too low, by up to about half where that atom is much the lighter. Reactants and products are each at their lowest found, and apart, from runs that aren't among those timed here. Atoms count as bonded within 1.22 times the sum of their covalent radii plus 0.1 Å, and hollows of different stacking aren't told apart.", "search": "The learned potential PET-MAD began 18 scans and 40 guesses with the bonds half made, and refined the lowest, which it also tried at 24 other places. Another learned potential climbed from 32 copies of the lowest tops. DFT tried 1 of the lowest paths, and a lower one may exist. Moves between sites and conformers are taken to be faster than the step. One calculator jumped between all these structures, which is the likely cause of any warning on its trajectory's energy.", "known_errors": ["Against 15 barriers of small molecules on Ru, Rh, Ir and NiAl, derived from measurements (three are those of functionals that match molecular beams, one of them RPBE), the mean absolute error was 0.41 eV (46% of the mean size) in rev-vdW-DF2, 0.50 (55%) in r²SCAN+rVV10, 0.35 (39%) in optB88-vdW and 0.16 (18%) in RPBE. On average rev-vdW-DF2 put the 7 from the gas 0.56 eV (77%) too low, the 5 splittings on the surface 0.29 eV (31%) too low and the 3 recombinations 0.28 eV (22%) too high. In rev-vdW-DF2, 29 differences between them of over 0.2 eV (0.87 on average) were 58% off, and 86% had the right sign. So rev-vdW-DF2 missed our pass mark (0.2 eV and 25%, with differences under 50% off and 85% right in sign). RPBE met it. Trends between faces are barely tested. No measured case had a halogen, a precursor or a large ligand, or was on Mo or a silicide.", "A random 162 steps were searched again on PET-MAD alone, about three times as hard and from another seed. In rev-vdW-DF2 its top was over 0.1 eV lower (about 14% of a typical barrier) in 24, and that much higher in 11. Only 10 of the lower ones were converged saddles that lead to the products, and those were at most 0.5 eV lower.", "As a test of the program alone, VASP made r²SCAN+rVV10 single points on the same structures for 1099 steps of smaller fragments without spin. Its barriers differed from our DFT code's by a mean 0.004 eV (0.6% of their mean size), and by at most 0.03."], "outcome": "The top is a saddle that was converged on DFT's forces, with a negative curvature along its mode. DFT relaxations from its two sides gave the structures before and after it. Those could stop at 0.05 eV/Å, so either may be a shelf and no true minimum.", "top_above_the_reactants_eV": {"rev-vdW-DF2": 0.48, "r²SCAN+rVV10": 0.45, "optB88-vdW": 0.55, "RPBE": 0.68, "range": "0.23 eV, 43% of their mean size (0.10 eV without RPBE)"}, "reaction_energy_eV": {"rev-vdW-DF2": -0.25, "r²SCAN+rVV10": -0.37, "optB88-vdW": -0.1, "RPBE": 0.18, "range": "0.55 eV, 244% of their mean size (0.27 eV without RPBE)", "signs": "differ, but only by RPBE's"}, "rates": {"about": "By transition-state theory, at kT/h over the highest in free energy of the top and the two sides, with no tunnelling, diffusion or count of equivalent paths. Where two fragments meet, a constant is per site, and is to be multiplied by both coverages. The adsorbate's atoms vibrate harmonically on a rigid slab, with imaginary modes and those under 50 cm⁻¹ raised to that, which understates the entropy of what is loosely bound.", "°C": [200, 300, 400], "forward": {"rev-vdW-DF2_zero_point_change_to_the_top_eV": -0.11, "rev-vdW-DF2_prefactor_over_the_top_at_300_°C_per_s": "2.9e+12", "log10_rate_constant_per_s": {"rev-vdW-DF2": [8.5, 9.2, 9.7], "r²SCAN+rVV10": [8.8, 9.5, 9.9], "optB88-vdW": [7.7, 8.6, 9.2], "RPBE": [6.4, 7.5, 8.3], "range": [2.4, 2.0, 1.6], "range_without_RPBE": [1.1, 0.9, 0.7]}}, "backward": {"rev-vdW-DF2_zero_point_change_to_the_top_eV": 0.06, "rev-vdW-DF2_prefactor_over_the_top_at_300_°C_per_s": "1.2e+13", "log10_rate_constant_per_s": {"rev-vdW-DF2": [4.7, 6.2, 7.2], "r²SCAN+rVV10": [3.6, 5.3, 6.5], "optB88-vdW": [5.5, 6.8, 7.8], "RPBE": [7.1, 8.2, 9.0], "range": [3.5, 2.9, 2.5], "range_without_RPBE": [1.9, 1.5, 1.3]}}}, "in_rev-vdW-DF2": {"apart": {"cyclo[C(CH(CH3)2)CHCHC(CH2)CHCH]*": "C to 1 Ru (×5)", "cyclo[C(C(CH3)2)CHCHC(CH2)CHCH]*": "C to 1 Ru (×7)", "H*": "H to 3 Ru"}, "along_the_path": {"before": {"eV_against_the_top_on_the_structures_mesh": -0.13, "parting_C10–H11_Å": 1.16, "bonded": "C to 3 Ru; C to 1 Ru (×5); H to 1 Ru"}, "top": {"eV_against_the_top_on_the_structures_mesh": 0.0, "parting_C10–H11_Å": 1.43, "bonded": "C to 1 Ru (×8); H to 1 Ru"}, "after": {"eV_against_the_top_on_the_structures_mesh": -0.56, "parting_C10–H11_Å": 2.41, "bonded": "C to 3 Ru; C to 1 Ru (×6); H to 3 Ru"}}, "at_the_top": {"bonds_to_the_slab_Å": {"C1–Ru(s)": [2.23], "C4–Ru(s)": [2.18], "C5–Ru(s)": [2.29], "C7–Ru(s)": [2.21], "C9–Ru(s)": [2.35], "C10–Ru(s)": [2.4], "H11–Ru(s)": [1.73], "C20–Ru(s)": [2.2], "C22–Ru(s)": [2.29]}, "own_bonds_Å": {"C1–C4": 1.43, "C4–C5": 1.46, "C5–C7": 1.43, "C7–C9": 1.46, "C9–C10": 1.47, "C10–C12": 1.53, "C10–C16": 1.53, "C9–C20": 1.46, "C4–C22": 1.46, "C20–C22": 1.43}, "bader_charge_e": -0.48, "bader_charges_e": {"C1": -0.15, "C4": -0.07, "C5": -0.11, "C7": -0.1, "C9": -0.08, "C10": -0.04, "C12": 0.02, "C16": 0.02, "C20": -0.1, "C22": -0.11}, "work_function_eV": {"clean": 5.29, "with_it": 4.28}, "d_band_centre_of_the_bonded_atoms_when_clean_eV": -1.46, "largest_move_of_a_slab_atom_Å": 0.17, "wavenumbers_cm-1": "601i 59 66 105 137 208 215 241 273 304 314 320 350 351 378 421 443 475 495 570 577 646 663 669 720 758 776 788 834 860 866 903 928 942 954 991 1052 1061 1065 1131 1147 1226 1246 1255 1292 1345 1356 1366 1383 1391 1411 1413 1430 1432 1449 1460 1649 2912 2914 2980 2980 2982 2998 3002 3008 3010 3057 3095 3097", "structure_Å": "C1 0.00 0.00 2.16; H2 -0.92 0.51 2.49; H3 0.92 0.50 2.48; C4 0.00 -1.43 2.13; C5 1.24 -2.19 2.14; H6 2.15 -1.66 2.45; C7 1.24 -3.62 2.22; H8 2.15 -4.10 2.60; C9 0.00 -4.38 2.21; C10 0.00 -5.81 2.55; H11 -0.01 -6.71 1.44; C12 -1.26 -6.36 3.22; H13 -1.20 -7.46 3.30; H14 -1.35 -5.94 4.24; H15 -2.18 -6.13 2.67; C16 1.25 -6.36 3.22; H17 1.19 -7.46 3.29; H18 1.34 -5.95 4.24; H19 2.18 -6.13 2.67; C20 -1.25 -3.61 2.22; H21 -2.15 -4.09 2.60; C22 -1.25 -2.19 2.14; H23 -2.15 -1.66 2.46; Ru(s) 0.00 -0.73 0.06; Ru(s) 1.43 -3.16 0.07; Ru(s) 0.00 -5.54 0.16; Ru(s) -1.43 -3.16 0.07"}}, "notes": ["Whatever has over nine atoms other than H is in a wider cell than the rest. Each energy is taken against its own cell's clean slab."], "run_times": ["a search for a fragment's poses with the learned potential PET-MAD (123 atoms): 815 s on 16 vCPUs (AMD EPYC).", "a search for a step's saddles with the learned potential PET-MAD (123 atoms): 1,538 s on 16 vCPUs (AMD EPYC).", "rev-vdW-DF2 search for a saddle and its ends in our DFT code, with the learned potential PET-MAD choosing the steps (123 atoms): 1,211 s on 16 vCPUs (AMD EPYC).", "rev-vdW-DF2 relaxation of a slab in our DFT code (100 atoms): 82 s on 16 vCPUs (AMD EPYC).", "rev-vdW-DF2 single point on a slab in our DFT code, with a search for lower electronic states, 3 runs (100 to 123 atoms): 47 to 1,137 s each on 16 vCPUs (AMD EPYC).", "r²SCAN+rVV10 single point on a slab in our DFT code, with a search for lower electronic states, 2 runs (100 to 123 atoms): 266 to 512 s each on 16 vCPUs (AMD EPYC).", "optB88-vdW single point on a slab in our DFT code, with a search for lower electronic states, 2 runs (100 to 123 atoms): 78 to 161 s each on 16 vCPUs (AMD EPYC).", "RPBE single point on a slab in our DFT code, with a search for lower electronic states, 2 runs (100 to 123 atoms): 54 to 131 s each on 16 vCPUs (AMD EPYC).", "searches for saddles and their ends with a learned potential, and not DFT (123 atoms): 19 s on one shared H100.", "rev-vdW-DF2 force constants of an adsorbate by finite differences in our DFT code, 4 runs (123 atoms): 1,285 to 1,902 s each on 16 vCPUs (AMD EPYC)."]}